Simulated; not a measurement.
{"formula": "LaRhAs", "space_group": "I4_1md", "property": "surface energy and work function", "of": {"face": "(1 0 1)", "terminations": ["La, with Rh at 0.67 Å beneath it as cut", "La, with As at 0.69 Å beneath it as cut"]}, "method": {"name": "r²SCAN on a slab", "program": "dft", "known_error": "In our r²SCAN tests, work functions were 0.2 eV too low on average and up to 0.7 (37 faces of 16 crystals), and five elements' mean surface energies within 21% of measurement; compounds' are untested."}, "notes": ["The surface stress is rough: in our test on one face of a metal, it went from 0.8 to 1.9 N/m with the mesh and the thickness.", "The cut breaks 15.3 La–As (3.21 to 3.29 Å), 15.3 La–Rh (3.23 to 3.25 Å) and 3.1 Rh–As (2.46 Å) bonds per nm², for the two new faces together.", "The slab's two sides differ, so its energy and stress are their means, and any pair of numbers is in the order of the terminations.", "The slab is bare and stoichiometric. A learned potential (PET-OMat) chose its cut and starting positions, from which r²SCAN relaxed it, with its middle held. A reconstruction may have been missed, and no other thickness was tried."], "values": {"mean_surface_energy_J_per_m2": 1.23, "work_function_eV": [2.59, 2.74], "mean_tensile_surface_stress_averaged_over_directions_N_per_m": 1.0, "outer_atoms_move_out_from_slab_middle_A": [{"La": -0.27}, {"La": -0.34}]}, "structure": {"cell": {"a": 4.201, "c": 14.978}, "sites": [["La", "4a", 0, 0, 0], ["Rh", "4a", 0, 0, 0.4156], ["As", "4a", 0, 0, 0.5806]], "relaxed_in": "r²SCAN", "starting_structure": "a measured one from the Crystallography Open Database", "slab": {"atoms": 24, "thickness_A": 16.2, "surface_cell": {"a": 4.2, "b": 8.06, "gamma": 105.1}}}, "ground_state": {"method": "r²SCAN", "program": "dft", "energy_above_hull_meV_per_atom": 0, "magnetic_order": "none"}, "run_times": {"this_property": ["The learned potential PET-OMat, first guess at the structure, which DFT may not use (6 atoms): 7 s on 4 vCPUs (AMD EPYC).", "The learned potential PET-OMat, screening and relaxations of candidate slabs, 3 runs (at most 112 atoms): from 64 s (1 face) to 3.9 min (12 faces) on 16 vCPUs (AMD EPYC), summing to 6.2 min.", "r²SCAN relaxation in a fixed cell, 3 runs (cell with vacuum): from 48 s (24 atoms, 45 k-points, 4 steps) to 1.9 min (24 atoms, 45 k-points, 6 steps) on 16 vCPUs (AMD EPYC), summing to 4.3 min.", "r²SCAN single point, 4 runs: from 45 s to 2.4 min (both of those: 24 atoms, 91 k-points, cell with vacuum) on 16 vCPUs (AMD EPYC), summing to 5.5 min.", "r²SCAN single point, 2 runs (6 atoms): 1.8 min (1,547 k-points) and 2.0 min (1,680 k-points) on 4 vCPUs (AMD EPYC).", "Together these used 4.5 vCPU-hours.", "These runs were for 3 cuts of its faces together."]}}